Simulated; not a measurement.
{"formula": "MnCrNbO6", "space_group": "P4_2nm", "property": "relaxed structure and formation energy", "method": {"name": "r²SCAN+U (U = 1.7 eV on Mn and 1 eV on Cr)", "program": "dft", "known_error": "On oxides and halides with a U in our tests, it missed measured formation enthalpies by 0.03 eV per atom and volumes by 1% on average. Its competing phases and elements may have used one too. Put on one zero, their energies agreed within 0.13 meV per atom in nine of ten, but about one magnetic run in fifty ended in another state."}, "notes": ["A learned potential took the relaxation's first steps, and DFT finished it. No distortion of lower symmetry was looked for, except any that an order of spins or orbitals brings, so the crystal may be unstable against one.", "The hull is built from a list of measured and predicted phases of these elements, in the same method. Most of those were relaxed by a learned potential and then loosely by DFT, which in a few left the potential's cell as it was.", "The energies of the metals with a U, and of O₂, F₂ and Cl₂, each have a shift that is fitted to measured formation enthalpies.", "A label such as O1 counts that element's sites, in the structure's order.", "The formation energy is relative to Mn's fitted energy, Cr's fitted energy, bcc Nb and O₂'s fitted energy.", "Our list of phases has no other structure of this formula, so none was compared.", "Its gap is called direct or indirect in the zone of the magnetic cell, which is twice as large as the crystal's primitive cell and folds its bands.", "In our tests on oxides, the gap in r²SCAN with a U missed measured ones by 0.5 eV on average, and was about as often too wide as too narrow.", "r²SCAN+U can choose the wrong magnetic order, or give one to a crystal that really has none."], "values": {"formation_energy_eV_per_atom": -2.439, "energy_above_hull_meV_per_atom": 10, "band_gap_eV": 1.25, "gap_is_direct": false, "least_direct_gap_eV": 1.29, "density_g_per_cm3": 5.29, "volume_Å3_per_atom": 10.33, "magnetic_order": "antiferromagnetic", "kind_of_order_is_decided_in_this_method": true, "net_moment_μB_per_formula_unit": 0.0, "dimensions_of_bonding": 3, "is_polar": true, "nearest_neighbours_Å": {"Mn–O": 1.89, "Cr–O": 1.95, "Nb–O": 1.95}, "neighbours": {"Mn": "6 O (2 at 1.89, 2 at 1.90 and 2 at 1.91 Å) [MnO₆ octahedron, angles 81 to 99°]", "Cr": "6 O (2 at 1.95, 2 at 1.99 and 2 at 2.01 Å) [CrO₆ octahedron, angles 78 to 100°]", "Nb": "6 O (2 at 1.95, 2 at 1.99 and 2 at 2.00 Å) [NbO₆ octahedron, angles 78 to 98°]", "O1": "1 Mn at 1.89 Å, 1 Cr at 1.95 Å and 1 Nb at 2.00 Å", "O2": "1 Mn at 1.90 Å, 1 Cr at 1.99 Å and 1 Nb at 1.99 Å", "O3": "1 Mn at 1.91 Å, 1 Nb at 1.95 Å and 1 Cr at 2.01 Å"}, "shortest_distances_of_other_pairs_Å": {"Cr–Nb": 2.94, "Mn–Cr": 2.95, "Mn–Nb": 2.99}, "lowest_mixture_of_other_formulas": [{"formula": "CrNbO4", "space_group": "C2/m", "share_of_atoms": 0.667, "formation_energy_eV_per_atom": -2.755, "structure_is_from": "Alexandria"}, {"formula": "MnO2", "space_group": "P4_2/mnm", "share_of_atoms": 0.333, "formation_energy_eV_per_atom": -1.836, "structure_is_from": "the Materials Project"}], "energy_above_that_mixture_meV_per_atom": 10}, "structure": {"cell": {"a": 4.575, "c": 8.883}, "sites": [["Mn", "2a", 0, 0, 0], ["Cr", "2a", 0, 0, 0.3325], ["Nb", "2a", 0, 0, 0.6636], ["O", "4c", 0.1903, 0.1903, 0.1621], ["O", "4c", 0.1929, 0.1929, 0.8381], ["O", "4c", 0.2043, 0.2043, 0.5026]], "relaxed_in": "r²SCAN+U (U = 1.7 eV on Mn and 1 eV on Cr)", "before_relaxation": {"source": "a calculated one from the Alexandria database", "space_group": "P4_2nm", "cell": {"a": 4.651, "c": 9.051}, "sites": [["Mn", "2a", 0, 0, 0], ["Cr", "2a", 0, 0, 0.3325], ["Nb", "2a", 0, 0, 0.6631], ["O", "4c", 0.1905, 0.1905, 0.1619], ["O", "4c", 0.1923, 0.1923, 0.8362], ["O", "4c", 0.2041, 0.2041, 0.5026]]}}, "notes_on_the_results": {"notes": ["Through its 6 O, Mn shares edges with 1 Cr and 1 Nb, and corners with 4 Cr and 4 Nb. Through its 6 O, Cr shares edges with 1 Mn and 1 Nb, and corners with 4 Mn and 4 Nb. Through its 6 O, Nb shares edges with 1 Mn and 1 Cr, and corners with 4 Mn and 4 Cr.", "Occupations of the d shells' natural orbitals, out of 1 for each spin, with U = 1 eV on Cr and 1.7 eV on Mn: Mn, majority 0.99 × 3, 0.49, 0.48 and minority 0.33, 0.29, 0.13 × 2, 0.10; Cr, majority 0.97 × 2, 0.95, 0.31, 0.29 and minority 0.25, 0.23, 0.10, 0.09, 0.07."]}, "run_times": {"relaxation_and_ground_state": ["The learned potential PET-OMat, first guess at the structure, which DFT may not use (18 atoms): 9 s on 4 vCPUs (AMD EPYC).", "r²SCAN+U single point, 11 runs (18 atoms): from 17 s (100 k-points, light settings) to 53 s (192 k-points, spin-polarised) on 4 vCPUs (AMD EPYC), summing to 5.5 min.", "r²SCAN+U single point, 12 runs (spin-polarised): from 19 s (36 atoms, 75 k-points, light settings) to 1.7 min (36 atoms, 128 k-points) on 16 vCPUs (AMD EPYC), summing to 7.1 min.", "r²SCAN+U relaxation, 4 runs (spin-polarised): from 20 s (18 atoms, 100 k-points, 6 steps) to 40 s (36 atoms, 24 k-points, 5 steps) on 16 vCPUs (AMD EPYC), summing to 1.9 min.", "r²SCAN+U single point with band energies, 2 runs (36 atoms, 128 k-points, spin-polarised): 42 s (bands at 10 k-points) and 63 s (bands at 39 k-points) on 16 vCPUs (AMD EPYC).", "Together these used 3.2 vCPU-hours."]}}